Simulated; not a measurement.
{"formula": "Pb2(BO3)Br", "space_group": "P321", "property": "point defect", "of": {"defect": "Be on B's site"}, "method": {"name": "DD-RSH-CAM supercell at one k-point, with the atoms held where r²SCAN left them after a search in PBEsol, and corrected for its size", "program": "VASP 6.6.1, with our DFT code for the band gap and the permittivities, and pydefect 0.10.1 for the correction", "known_error": "Four deep acceptors' levels were 0.4 to 1.2 eV deeper than measured."}, "notes": ["Charges from +1 to −1 were calculated, in a supercell of 56 atoms whose images lie 10.0 Å apart. There, at one mean-value k-point, away from Γ, VASP relaxed nine defect structures with PBEsol, and then, with r²SCAN, the best at each charge that the defect held. A relaxation stops, often at its first step in the second functional, once it is predicted to gain under 4 meV more in the first or 8 meV in the second, and that gain is counted. One that runs out of steps may have up to 50 meV left. The size correction (after Kumagai and Oba) uses a static permittivity of 10.9 to 14.5 by axis.", "Only the nearest neighbours are listed, so longer bonds may be left out.", "In our tests on nine oxides of Zn, Cd or main-group metals, DD-RSH-CAM's gap was always wider than the measured one, by 0.7 eV on average. So this gap may be too wide, and levels may lie nearer one edge or both than is given.", "The remaining notes are on the crystal's structure and ground state.", "The gap in r²SCAN is typically 20 to 30% too narrow, by our tests.", "With spin–orbit coupling a gap in r²SCAN is usually too narrow, so it needn't be nearer the real one than the gap without."], "caution": "Some of these results are doubtful; see the notes after them.", "values": {"host_band_gap_eV": 5.26, "stable_charges": [0, -1], "further_charges_may_be_stable": true, "transition_levels": [{"charges": "0/-1", "above_valence_band_eV": 1.07, "below_conduction_band_eV": 4.19}]}, "structure": {"cell": {"a": 4.99, "c": 6.79}, "sites": [["Pb", "2d", "1/3", "2/3", 0.21], ["B", "1a", 0, 0, 0], ["O", "3e", 0.7238, 0, 0], ["Br", "1b", 0, 0, 0.5]], "relaxed_in": "r²SCAN", "starting_structure": "a calculated one from the Open Quantum Materials Database"}, "ground_state": {"method": "r²SCAN", "program": "our DFT code", "energy_above_hull_meV_per_atom": 0, "magnetic_order": "none"}, "notes_on_the_results": {"notes": ["VASP then ran DD-RSH-CAM on two of the defect's structures and on the perfect cell, with the atoms held. Those are the states that were stable in r²SCAN or might become so, and the hybrid hasn't tested any other charge. The valence-band top is the perfect cell's highest level, moved by r²SCAN's step from its k-point to the true top, and the gap of 5.3 eV is DD-RSH-CAM's by our DFT code. These values leave out spin–orbit coupling, which narrows the ground state's gap by 0.37 eV. DD-RSH-CAM's share of exact exchange falls from 100% at short range to 25% at long range, which is the inverse of the crystal's electronic permittivity, and is half way between at 0.4 Å.", "As the Fermi level rises through the gap, the defect's charge goes from 0 to −1. (0/−1) lies 1.07 eV above the valence-band top and 4.19 eV below the conduction-band bottom. No positive state was found to be stable in the gap (but no starting structure put a second hole into the first one's distortion).", "Counting from the valence-band top, the study from r²SCAN's energies, in HSE06's gap of 4.3 eV, has (0/−1) at 0.81 eV. That puts (0/−1) 3.48 eV below HSE06's conduction-band bottom. That study's energy at a charge of 0 isn't plain r²SCAN's, whose self-interaction tends to spread a carrier. The trapped hole's energy is taken from its orbital, as calculated in the same structure without that carrier.", "At a charge of −1, it has 3 O at 1.53 Å, where B had 3 O at 1.38 Å. At a charge of 0, with one unpaired electron and 76% of the atoms' spin on one Pb, one O and two Br, it has 3 O at 1.52 to 1.55 Å, where B had 3 O at 1.38 Å.", "At a charge of 0, DD-RSH-CAM leaves a force of 0.8 eV/Å, net of any in the perfect cell, on an atom, so that state might gain up to some tenths of an eV by relaxing. With self-interaction taken out, the study in r²SCAN traps a hole 0.81 eV from the valence-band top, at a charge of 0. Methods can differ by half an eV or more on such a carrier, even on one structure."]}, "run_times": {"this_property": ["Our DFT code, r²SCAN DFPT permittivity and Born charges with their ground state (7 atoms, 100 k-points, further k-points of its own for the field's response): 19 s on 4 vCPUs (AMD EPYC).", "Our DFT code, RPA@r²SCAN dielectric matrix at one q-point with its ground state (7 atoms, 9 k-points, 1,314 empty bands, 150 eV screening cutoff): 35 s on 16 vCPUs (Intel Xeon).", "Our DFT code, DD-RSH-CAM single point (7 atoms, 36 k-points): 10 s on 16 vCPUs (AMD EPYC).", "Our DFT code, DD-RSH-CAM's screened stand-in single point with band energies (7 atoms, 36 k-points, bands at 1 k-point): 19 s on 16 vCPUs (AMD EPYC).", "Our DFT code, r²SCAN single point, 2 runs (7 atoms): 6 s (100 k-points) and 17 s (288 k-points) on 4 vCPUs.", "Our DFT code, HSE06 single point with band energies (7 atoms, 36 k-points, bands at 1 k-point): 14 s on 16 vCPUs (AMD EPYC).", "Our DFT code, r²SCAN single point with band energies (7 atoms, 144 k-points, bands at 4 k-points): 11 s on 4 vCPUs (Intel Xeon).", "Our DFT code, r²SCAN DFPT Γ-point phonons, permittivity and Born charges with their ground state (7 atoms, 100 k-points, further k-points of its own for the field's response): 33 s on 16 vCPUs (Intel Xeon).", "pydefect, finite-size charge corrections, 16 runs: 2 to 7 s each on 4 vCPUs (AMD EPYC), summing to 60 s.", "Its runs, timed or not, include those on the perfect crystal, and the semilocal search for the defect's structures."]}}